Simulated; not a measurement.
{"series": "A free film of polar orthorhombic (Pca2₁) HfO2 with (101) faces, 8 layers of cations thick, at its crystal's own lattice, with n × (O replaced by 2 F) on each face of the cell", "what_changes": "the number n", "about": "These values are gathered from the members' own records, and the series may have further members that aren't given here. A pair of members is compared in the methods that have both. The methods disagree on it if two put it in opposite orders, each by more than any stated margin, and it's otherwise too close to tell if one is within that margin. Signs are counted likewise. A percentage is null where the mean size is within the margin. Agreement between methods doesn't show that they're right.", "quantities": [{"quantity": "the film's energy over the compound's usual crystal, against free HF and H2O at 0 K, in meV per cation", "methods_and_checks": ["Single points, in VASP unless another code is named, on r²SCAN+rVV10 structures that the learned potential PET-MAD searched, at 0 K with static nuclei. One-shot HSE06 is HSE06's energy and levels on r²SCAN+rVV10's orbitals, without self-consistency. It hasn't been checked against measurements. A search with twice the effort, from another seed, found a lower form, by over 0.02 J/m², in 3 of 34 films with an ending or moved ions that keep their phase. The largest gain was 0.09 J/m², or 8% of their mean surface energy. The records give the forms so found, but a film with no such start may have missed as much."], "members": [{"member": "n = 1", "note": "A film that we count as having left this phase is 0.23 J/m² lower in r²SCAN+rVV10. Its faces have over 11 μC/cm² of uncancelled charge. Any faces with which it leaves its phase are passed over, so its faces needn't be those that it has at other thicknesses. The bare film that its change counts from is only metastable, 0.27 J/m² over one that has left the phase, in r²SCAN+rVV10.", "r²SCAN+rVV10": 290.3, "r²SCAN": 235.2, "PBEsol": 229.8, "LDA": 262.0, "one-shot HSE06": 214.8, "HSE06": 213.2}, {"member": "n = 2", "note": "A film that we count as having left this phase is 0.24 J/m² lower in r²SCAN+rVV10. Its faces have over 11 μC/cm² of uncancelled charge. Any faces with which it leaves its phase are passed over, so its faces needn't be those that it has at other thicknesses. The bare film that its change counts from is only metastable, 0.27 J/m² over one that has left the phase, in r²SCAN+rVV10.", "r²SCAN+rVV10": 26.4, "r²SCAN": -19.2, "PBEsol": 9.6, "LDA": 9.3, "one-shot HSE06": -11.0}, {"member": "n = 3", "note": "A film that we count as having left this phase is 0.01 J/m² lower in r²SCAN+rVV10. Its faces have over 11 μC/cm² of uncancelled charge. It lies on another cut of the crystal than the one that breaks the fewest bonds, on which it ended higher or left its phase. Its cut leaves part of a rumpled layer on each face, so each of its layers here joins parts of two. Like films may lie on either cut, and a difference between them can be mainly due to that. The bare film that its change counts from lies on another cut of the crystal, so that change includes rearranging the film from one cut to the other. The bare film that its change counts from is only metastable, 0.27 J/m² over one that has left the phase, in r²SCAN+rVV10.", "r²SCAN+rVV10": -205.0, "r²SCAN": -240.2, "PBEsol": -177.3, "LDA": -219.2, "one-shot HSE06": -189.7}], "agreement": {"margin": 3.0, "all methods": {"on_each_member's_sign": {"agree": 2, "disagree": 1}, "on_each_pair's_order": {"agree": 3, "disagree": 0}}, "r²SCAN against r²SCAN+rVV10": {"on_each_member's_sign": {"agree": 2, "disagree": 1}, "on_each_pair's_order": {"agree": 3, "disagree": 0}, "mean_difference": -45.3, "mean_absolute_difference_as_percent_of_the_mean_size": 26.0, "mean_absolute_difference_in_changes_between_members_as_percent_of_their_mean_size": 4.0}, "PBEsol against r²SCAN+rVV10": {"on_each_member's_sign": {"agree": 3, "disagree": 0}, "on_each_pair's_order": {"agree": 3, "disagree": 0}, "mean_difference": -16.5, "mean_absolute_difference_as_percent_of_the_mean_size": 20.1, "mean_absolute_difference_in_changes_between_members_as_percent_of_their_mean_size": 17.8}, "LDA against r²SCAN+rVV10": {"on_each_member's_sign": {"agree": 3, "disagree": 0}, "on_each_pair's_order": {"agree": 3, "disagree": 0}, "mean_difference": -19.9, "mean_absolute_difference_as_percent_of_the_mean_size": 11.4, "mean_absolute_difference_in_changes_between_members_as_percent_of_their_mean_size": 2.8}, "one-shot HSE06 against r²SCAN+rVV10": {"on_each_member's_sign": {"agree": 2, "disagree": 1}, "on_each_pair's_order": {"agree": 3, "disagree": 0}, "mean_difference": -32.5, "mean_absolute_difference_as_percent_of_the_mean_size": 24.6, "mean_absolute_difference_in_changes_between_members_as_percent_of_their_mean_size": 18.3}}}, {"quantity": "the film's gap, in eV", "methods_and_checks": ["Single points, in VASP unless another code is named, on r²SCAN+rVV10 structures that the learned potential PET-MAD searched, at 0 K with static nuclei. One-shot HSE06 is HSE06's energy and levels on r²SCAN+rVV10's orbitals, without self-consistency. The crystals' ionisation energies in HSE06, one-shot or self-consistent, against 9 from photoemission on oxides and GaN: 7% off on average (our mark is 10%), and 3 are too large in size; the changes between them are 71% off (mark 50%), and 24 of 27 go the right way. This missed our marks. A search with twice the effort, from another seed, found a lower form, by over 0.02 J/m², in 3 of 34 films with an ending or moved ions that keep their phase. The largest gain was 0.09 J/m², or 8% of their mean surface energy. The records give the forms so found, but a film with no such start may have missed as much. One-shot gaps are wider than self-consistent ones by 10% in TiO2, 32% in CeO2, and within 5% of them in our other compounds that had both."], "members": [{"member": "n = 1", "note": "A film that we count as having left this phase is 0.23 J/m² lower in r²SCAN+rVV10. Its faces have over 11 μC/cm² of uncancelled charge. Any faces with which it leaves its phase are passed over, so its faces needn't be those that it has at other thicknesses. The bare film that its change counts from is only metastable, 0.27 J/m² over one that has left the phase, in r²SCAN+rVV10.", "r²SCAN+rVV10": 3.37, "one-shot HSE06": 4.64, "HSE06": 4.42}, {"member": "n = 2", "note": "A film that we count as having left this phase is 0.24 J/m² lower in r²SCAN+rVV10. Its faces have over 11 μC/cm² of uncancelled charge. Any faces with which it leaves its phase are passed over, so its faces needn't be those that it has at other thicknesses. The bare film that its change counts from is only metastable, 0.27 J/m² over one that has left the phase, in r²SCAN+rVV10.", "r²SCAN+rVV10": 3.96, "one-shot HSE06": 5.21}, {"member": "n = 3", "note": "A film that we count as having left this phase is 0.01 J/m² lower in r²SCAN+rVV10. Its faces have over 11 μC/cm² of uncancelled charge. It lies on another cut of the crystal than the one that breaks the fewest bonds, on which it ended higher or left its phase. Its cut leaves part of a rumpled layer on each face, so each of its layers here joins parts of two. Like films may lie on either cut, and a difference between them can be mainly due to that. The bare film that its change counts from lies on another cut of the crystal, so that change includes rearranging the film from one cut to the other. The bare film that its change counts from is only metastable, 0.27 J/m² over one that has left the phase, in r²SCAN+rVV10.", "r²SCAN+rVV10": 3.69, "one-shot HSE06": 4.97}], "agreement": {"margin": 0.05, "all methods": {"on_each_member's_sign": {"agree": 3, "disagree": 0}, "on_each_pair's_order": {"agree": 3, "disagree": 0}}, "one-shot HSE06 against r²SCAN+rVV10": {"on_each_member's_sign": {"agree": 3, "disagree": 0}, "on_each_pair's_order": {"agree": 3, "disagree": 0}, "mean_difference": 1.27, "mean_absolute_difference_as_percent_of_the_mean_size": 34.5, "mean_absolute_difference_in_changes_between_members_as_percent_of_their_mean_size": 5.1}}}, {"quantity": "the energy of the change from the bare film, against free HF and H2O at 0 K, in eV for each (O replaced by 2 F)", "methods_and_checks": ["Single points, in VASP unless another code is named, on r²SCAN+rVV10 structures that the learned potential PET-MAD searched, at 0 K with static nuclei. One-shot HSE06 is HSE06's energy and levels on r²SCAN+rVV10's orbitals, without self-consistency. It hasn't been checked against measurements. A search with twice the effort, from another seed, found a lower form, by over 0.02 J/m², in 3 of 34 films with an ending or moved ions that keep their phase. The largest gain was 0.09 J/m², or 8% of their mean surface energy. The records give the forms so found, but a film with no such start may have missed as much."], "members": [{"member": "n = 1", "note": "A film that we count as having left this phase is 0.23 J/m² lower in r²SCAN+rVV10. Its faces have over 11 μC/cm² of uncancelled charge. Any faces with which it leaves its phase are passed over, so its faces needn't be those that it has at other thicknesses. The bare film that its change counts from is only metastable, 0.27 J/m² over one that has left the phase, in r²SCAN+rVV10.", "r²SCAN+rVV10": -3.419, "r²SCAN": -3.379, "PBEsol": -3.116, "LDA": -3.304, "one-shot HSE06": -3.244, "HSE06": -3.243}, {"member": "n = 2", "note": "A film that we count as having left this phase is 0.24 J/m² lower in r²SCAN+rVV10. Its faces have over 11 μC/cm² of uncancelled charge. Any faces with which it leaves its phase are passed over, so its faces needn't be those that it has at other thicknesses. The bare film that its change counts from is only metastable, 0.27 J/m² over one that has left the phase, in r²SCAN+rVV10.", "r²SCAN+rVV10": -2.765, "r²SCAN": -2.707, "PBEsol": -2.439, "LDA": -2.663, "one-shot HSE06": -2.525}, {"member": "n = 3", "note": "A film that we count as having left this phase is 0.01 J/m² lower in r²SCAN+rVV10. Its faces have over 11 μC/cm² of uncancelled charge. It lies on another cut of the crystal than the one that breaks the fewest bonds, on which it ended higher or left its phase. Its cut leaves part of a rumpled layer on each face, so each of its layers here joins parts of two. Like films may lie on either cut, and a difference between them can be mainly due to that. The bare film that its change counts from lies on another cut of the crystal, so that change includes rearranging the film from one cut to the other. The bare film that its change counts from is only metastable, 0.27 J/m² over one that has left the phase, in r²SCAN+rVV10.", "r²SCAN+rVV10": -2.46, "r²SCAN": -2.394, "PBEsol": -2.124, "LDA": -2.385, "one-shot HSE06": -2.16}], "agreement": {"margin": 0.03, "all methods": {"on_each_member's_sign": {"agree": 3, "disagree": 0}, "on_each_pair's_order": {"agree": 3, "disagree": 0}}, "r²SCAN against r²SCAN+rVV10": {"on_each_member's_sign": {"agree": 3, "disagree": 0}, "on_each_pair's_order": {"agree": 3, "disagree": 0}, "mean_difference": 0.0547, "mean_absolute_difference_as_percent_of_the_mean_size": 1.9, "mean_absolute_difference_in_changes_between_members_as_percent_of_their_mean_size": 2.7}, "PBEsol against r²SCAN+rVV10": {"on_each_member's_sign": {"agree": 3, "disagree": 0}, "on_each_pair's_order": {"agree": 3, "disagree": 0}, "mean_difference": 0.322, "mean_absolute_difference_as_percent_of_the_mean_size": 11.2, "mean_absolute_difference_in_changes_between_members_as_percent_of_their_mean_size": 3.4}, "LDA against r²SCAN+rVV10": {"on_each_member's_sign": {"agree": 3, "disagree": 0}, "on_each_pair's_order": {"agree": 3, "disagree": 0}, "mean_difference": 0.0973, "mean_absolute_difference_as_percent_of_the_mean_size": 3.4, "mean_absolute_difference_in_changes_between_members_as_percent_of_their_mean_size": 4.2}, "one-shot HSE06 against r²SCAN+rVV10": {"on_each_member's_sign": {"agree": 3, "disagree": 0}, "on_each_pair's_order": {"agree": 3, "disagree": 0}, "mean_difference": 0.238, "mean_absolute_difference_as_percent_of_the_mean_size": 8.3, "mean_absolute_difference_in_changes_between_members_as_percent_of_their_mean_size": 13.0}}}, {"quantity": "the vacuum's level beside the polarisation's negative face, over that beside its positive one, in eV", "methods_and_checks": ["Single points, in VASP unless another code is named, on r²SCAN+rVV10 structures that the learned potential PET-MAD searched, at 0 K with static nuclei. One-shot HSE06 is HSE06's energy and levels on r²SCAN+rVV10's orbitals, without self-consistency. It hasn't been checked against measurements. A search with twice the effort, from another seed, found a lower form, by over 0.02 J/m², in 3 of 34 films with an ending or moved ions that keep their phase. The largest gain was 0.09 J/m², or 8% of their mean surface energy. The records give the forms so found, but a film with no such start may have missed as much."], "members": [{"member": "n = 1", "note": "A film that we count as having left this phase is 0.23 J/m² lower in r²SCAN+rVV10. Its faces have over 11 μC/cm² of uncancelled charge. Any faces with which it leaves its phase are passed over, so its faces needn't be those that it has at other thicknesses. The bare film that its change counts from is only metastable, 0.27 J/m² over one that has left the phase, in r²SCAN+rVV10.", "r²SCAN+rVV10": 2.34, "r²SCAN": 2.35, "PBEsol": 2.14, "LDA": 2.12}, {"member": "n = 2", "note": "A film that we count as having left this phase is 0.24 J/m² lower in r²SCAN+rVV10. Its faces have over 11 μC/cm² of uncancelled charge. Any faces with which it leaves its phase are passed over, so its faces needn't be those that it has at other thicknesses. The bare film that its change counts from is only metastable, 0.27 J/m² over one that has left the phase, in r²SCAN+rVV10.", "r²SCAN+rVV10": 1.64, "r²SCAN": 1.64, "PBEsol": 1.48, "LDA": 1.47}, {"member": "n = 3", "note": "A film that we count as having left this phase is 0.01 J/m² lower in r²SCAN+rVV10. Its faces have over 11 μC/cm² of uncancelled charge. It lies on another cut of the crystal than the one that breaks the fewest bonds, on which it ended higher or left its phase. Its cut leaves part of a rumpled layer on each face, so each of its layers here joins parts of two. Like films may lie on either cut, and a difference between them can be mainly due to that. The bare film that its change counts from lies on another cut of the crystal, so that change includes rearranging the film from one cut to the other. The bare film that its change counts from is only metastable, 0.27 J/m² over one that has left the phase, in r²SCAN+rVV10.", "r²SCAN+rVV10": 2.9, "r²SCAN": 2.9, "PBEsol": 2.66, "LDA": 2.64}], "agreement": {"margin": 0.05, "all methods": {"on_each_member's_sign": {"agree": 3, "disagree": 0}, "on_each_pair's_order": {"agree": 3, "disagree": 0}}, "r²SCAN against r²SCAN+rVV10": {"on_each_member's_sign": {"agree": 3, "disagree": 0}, "on_each_pair's_order": {"agree": 3, "disagree": 0}, "mean_difference": 0.00333, "mean_absolute_difference_as_percent_of_the_mean_size": 0.1, "mean_absolute_difference_in_changes_between_members_as_percent_of_their_mean_size": 0.8}, "PBEsol against r²SCAN+rVV10": {"on_each_member's_sign": {"agree": 3, "disagree": 0}, "on_each_pair's_order": {"agree": 3, "disagree": 0}, "mean_difference": -0.2, "mean_absolute_difference_as_percent_of_the_mean_size": 8.7, "mean_absolute_difference_in_changes_between_members_as_percent_of_their_mean_size": 6.3}, "LDA against r²SCAN+rVV10": {"on_each_member's_sign": {"agree": 3, "disagree": 0}, "on_each_pair's_order": {"agree": 3, "disagree": 0}, "mean_difference": -0.217, "mean_absolute_difference_as_percent_of_the_mean_size": 9.4, "mean_absolute_difference_in_changes_between_members_as_percent_of_their_mean_size": 7.1}}}, {"quantity": "the polar shift in the film's middle, as a percentage of the crystal's", "methods_and_checks": ["Single points, in VASP unless another code is named, on r²SCAN+rVV10 structures that the learned potential PET-MAD searched, at 0 K with static nuclei. One-shot HSE06 is HSE06's energy and levels on r²SCAN+rVV10's orbitals, without self-consistency. It hasn't been checked against measurements. A search with twice the effort, from another seed, found a lower form, by over 0.02 J/m², in 3 of 34 films with an ending or moved ions that keep their phase. The largest gain was 0.09 J/m², or 8% of their mean surface energy. The records give the forms so found, but a film with no such start may have missed as much."], "members": [{"member": "n = 1", "note": "A film that we count as having left this phase is 0.23 J/m² lower in r²SCAN+rVV10. Its faces have over 11 μC/cm² of uncancelled charge. Any faces with which it leaves its phase are passed over, so its faces needn't be those that it has at other thicknesses. The bare film that its change counts from is only metastable, 0.27 J/m² over one that has left the phase, in r²SCAN+rVV10.", "r²SCAN+rVV10": 51.0}, {"member": "n = 2", "note": "A film that we count as having left this phase is 0.24 J/m² lower in r²SCAN+rVV10. Its faces have over 11 μC/cm² of uncancelled charge. Any faces with which it leaves its phase are passed over, so its faces needn't be those that it has at other thicknesses. The bare film that its change counts from is only metastable, 0.27 J/m² over one that has left the phase, in r²SCAN+rVV10.", "r²SCAN+rVV10": 53.0}, {"member": "n = 3", "note": "A film that we count as having left this phase is 0.01 J/m² lower in r²SCAN+rVV10. Its faces have over 11 μC/cm² of uncancelled charge. It lies on another cut of the crystal than the one that breaks the fewest bonds, on which it ended higher or left its phase. Its cut leaves part of a rumpled layer on each face, so each of its layers here joins parts of two. Like films may lie on either cut, and a difference between them can be mainly due to that. The bare film that its change counts from lies on another cut of the crystal, so that change includes rearranging the film from one cut to the other. The bare film that its change counts from is only metastable, 0.27 J/m² over one that has left the phase, in r²SCAN+rVV10.", "r²SCAN+rVV10": 64.0}]}]}